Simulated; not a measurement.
{"formula": "CsGaH2", "space_group": "Pnma", "property": "refractive index and optical absorption", "method": {"name": "r²SCAN by independent particles, moved to HSE06's gap, without excitons, local fields, phonons or spin–orbit coupling", "program": "dft", "known_error": "In our tests on 54 crystals with direct gaps over 1.2 eV, it missed the refractive index measured below the gap by 3% on average, while Abbe numbers were about a quarter too high, and absorption near the edge was often only half the measured."}, "notes": ["The onsets share the error of HSE06's gap. In our tests on 150 semiconductors to which it gave 1 to 4 eV, HSE06 missed the measured gap by 0.3 eV on average, and was up to about 1 eV too narrow in ionic ones.", "The remaining notes are on the crystal's structure and ground state.", "The gap in r²SCAN is typically 20 to 30% too narrow, by our tests."], "values": {"refractive_index_at_long_wavelengths": 2.18, "electronic_permittivity": 4.85, "refractive_index_at_589_nm": 2.89, "refractive_index_at_589_nm_by_polarisation": {"along a": 2.08, "along b": 4.52, "along c": 2.06}, "birefringence_at_long_wavelengths": 0.639, "birefringence_at_589_nm": 2.462, "abbe_number": null, "onset_of_direct_absorption_at_1_per_μm_eV": 1.96, "onset_above_band_gap_eV": 0.01, "onset_of_direct_absorption_at_10_per_μm_eV": 2.09, "direct_absorption_at_589_nm_per_μm": 11, "efficiency_of_an_ideal_solar_cell_0.5_μm_thick_by_direct_absorption_percent": 23.4}, "structure": {"cell": {"a": 7.858, "b": 4.555, "c": 9.994}, "sites": [["Cs", "4c", 0.1213, 0.25, 0.1748], ["Ga", "4c", 0.0603, 0.25, 0.5302], ["H", "4c", 0.1015, 0.25, 0.6922], ["H", "4c", 0.261, 0.25, 0.4772]], "relaxed_in": "r²SCAN", "starting_structure": "a guess, made by putting other elements into another crystal's structure, and relaxing or resizing it with learned potentials"}, "ground_state": {"method": "r²SCAN", "program": "dft", "energy_above_hull_meV_per_atom": 0, "magnetic_order": "none"}, "notes_on_the_results": {"notes": ["Every transition is moved up by 0.30 eV, which makes the least direct gap 1.95 eV, as in HSE06. That is also its band gap.", "The transition across r²SCAN's least direct gap, at Γ, is allowed: its Kane energy 2|p|²/m is 5.80 eV, as a mean over polarisations (0.00 along a, 17 along b and 0.00 along c).", "Some polarisation reaches 1 per μm at 1.95 eV, and at 3.16 eV all of them do, a spread of 1.21 eV. By axis, it is first reached at 3.02 eV along a, 1.95 eV along b and 3.16 eV along c.", "Up to 9 eV, the mean ε₂, smoothed by 0.1 eV, has peaks of 4.9 at 2.3 eV and 5.0 at 6.4 eV.", "Light of 589 nm lies above the direct gap, so the index there is the real part of a complex one, which we haven't tested and which can change fast with the wavelength. The mean index doesn't rise from 656 nm to 486, where it is 2.62 and 2.35, so it has no Abbe number.", "The mean indices, the absorption, its onsets and the efficiency are from n and k averaged over the three principal polarisations, whose permittivities are the eigenvalues of the complex tensor. The electronic permittivity is the mean of those eigenvalues in the static limit, and so needn't be the mean index squared. At 589 nm the three polarisations have indices of 2.06, 2.08 and 4.52, and coefficients 4πk/λ of 0.01, under 0.01 and 33 per μm. Where the polarisations differ much, a real film or powder can be far from their mean, depending on its grains' size and orientation.", "Sunlight (AM1.5G) offers 15.8 mA/cm² above the band gap of 1.95 eV, of which a film 500 nm thick on a mirror, with no reflection at its front, absorbs 15.4. With only the radiative loss of a perfect absorber with that gap, a film's efficiency would be 23.4%."]}, "run_times": {"this_property": ["HSE06 single point with band energies (16 atoms, 45 k-points, bands at 6 k-points): 30 s on 16 vCPUs (Intel Xeon).", "r²SCAN single point with independent-particle optics (16 atoms, 54 k-points, 115 bands, k·p interpolation between the k-points): 1.7 min on 4 vCPUs (Intel Xeon).", "r²SCAN single point with independent-particle optics (16 atoms, 54 k-points, 1 k-point for the optics, 27 empty bands): 32 s on 4 vCPUs (Intel Xeon).", "Together these used 17 vCPU-minutes."]}}